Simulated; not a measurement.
{"formula": "Pd2TiAl", "space_group": "Fm-3m", "property": "relaxed structure and formation energy", "method": {"name": "r²SCAN", "program": "dft", "known_error": "On alloys and other crystals with few anions or none in our tests, it missed measured formation enthalpies by 0.05 eV per atom and volumes by 1.5% on average."}, "notes": ["A learned potential took the relaxation's first steps, and DFT finished it. No distortion of lower symmetry was looked for, except any that an order of spins or orbitals brings, so the crystal may be unstable against one.", "The hull is built from a list of measured and predicted phases of these elements, in the same method. Most of those were relaxed by a learned potential and then loosely by DFT, which in a few left the potential's cell as it was.", "In our tests the cohesive energies of 22 transition metals missed by 0.4 eV per atom on average, and a compound carries its elements' errors in proportion.", "The states at the Fermi level are averaged over about 0.1 eV.", "Our list of phases has no other structure of this formula, so none was compared.", "The relaxed crystal is itself among the listed phases, one from the Materials Project."], "values": {"formation_energy_eV_per_atom": -0.774, "energy_above_hull_meV_per_atom": 0, "cohesive_energy_eV_per_atom": 4.89, "band_gap_eV": 0.0, "states_at_fermi_level_per_eV_per_atom": 0.82, "unenhanced_sommerfeld_coefficient_mJ_per_K2_per_mol_of_atoms": 1.92, "density_g_per_cm3": 7.98, "volume_Å3_per_atom": 14.97, "magnetic_order": "none", "dimensions_of_bonding": 3, "is_polar": false, "nearest_neighbours_Å": {"Pd–Al": 2.69, "Pd–Ti": 2.69}, "neighbours": {"Pd": "4 Ti at 2.69 Å, 4 Al at 2.69 Å and 6 Pd at 3.11 Å", "Ti": "8 Pd at 2.69 Å and 6 Al at 3.11 Å", "Al": "8 Pd at 2.69 Å and 6 Ti at 3.11 Å"}, "lowest_mixture_of_other_formulas": [{"formula": "Ti3Pd4Al2", "space_group": "C2/m", "share_of_atoms": 0.562, "formation_energy_eV_per_atom": -0.697, "structure_is_from": "Alexandria"}, {"formula": "TiPd3Al", "space_group": "Cmcm", "share_of_atoms": 0.312, "formation_energy_eV_per_atom": -0.763, "structure_is_from": "Alexandria"}, {"formula": "PdAl", "space_group": "P2_13", "share_of_atoms": 0.125, "formation_energy_eV_per_atom": -0.926, "structure_is_from": "the Materials Project"}], "energy_above_that_mixture_meV_per_atom": -28}, "structure": {"cell": {"a": 6.211}, "sites": [["Pd", "8c", 0.25, 0.25, 0.25], ["Ti", "4a", 0, 0, 0], ["Al", "4b", 0.5, 0.5, 0.5]], "relaxed_in": "r²SCAN", "before_relaxation": {"source": "a calculated one from the Materials Cloud three-dimensional crystals database, as copied in the data set Massive Atomic Diversity", "space_group": "Fm-3m", "cell": {"a": 6.174}, "sites": [["Pd", "8c", 0.25, 0.25, 0.25], ["Ti", "4a", 0, 0, 0], ["Al", "4b", 0.5, 0.5, 0.5]]}}, "notes_on_the_results": {"notes": ["The formation energy is relative to fcc Pd (ferromagnetic in r²SCAN, unlike the real metal; the moments lower it by about 10 meV per atom), ω-Ti (lower in r²SCAN than its usual form) and fcc Al.", "No lower state came from starting with parallel or opposed spins."]}, "run_times": {"relaxation_and_ground_state": ["The learned potential PET-MAD, first guess at the structure, which DFT may not use (4 atoms): 9 s on 4 vCPUs (Intel Xeon).", "r²SCAN single point, 12 runs: from 1 s (4 atoms, 8×8×8 k-mesh, light settings) to 54 s (8 atoms, 256 k-points, spin-polarised, light settings) on 4 vCPUs, summing to 3.3 min.", "r²SCAN relaxation, 2 runs (4 atoms, 4 steps): 4 s (9×9×9 k-mesh) and 23 s (15×15×15 k-mesh) on 4 vCPUs.", "r²SCAN single point with band energies (4 atoms, 9×9×9 k-mesh, bands at 132 k-points): 3 s on 4 vCPUs (AMD EPYC).", "Together these used 16 vCPU-minutes."]}}